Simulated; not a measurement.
{"formula": "PbNiF6", "space_group": "R-3", "property": "band gap", "method": {"name": "HSE06, without phonons or spin–orbit coupling, but for the values that name the coupling", "program": "dft", "known_error": "In our tests on 44 magnetic insulators of 3d metals, HSE06 missed the measured gap, mostly an edge of absorption, by 0.7 eV on average, and was usually too wide."}, "notes": ["Whether the gap is direct is judged in the zone of the magnetic cell, which is twice as large as the crystal's primitive cell and folds its bands.", "Excitations within a partly filled d shell can absorb light far below this gap.", "That is with the moments along c, and is only an estimate, since a magnet's band edges may be other states in the two methods.", "The remaining notes are on the crystal's structure and ground state.", "r²SCAN+U can choose the wrong magnetic order, or give one to a crystal that really has none."], "values": {"band_gap_eV": 3.13, "gap_type": "direct", "least_direct_gap_eV": 3.13, "band_gap_with_spin_orbit_eV": 3.12, "sizes_of_the_largest_moments_within_atomic_spheres_μB": {"Ni": 1.76}}, "structure": {"cell": {"a": 5.115, "c": 14.218}, "sites": [["Pb", "3a", 0, 0, 0], ["Ni", "3b", 0, 0, 0.5], ["F", "18f", 0.0096, 0.3573, 0.2485]], "relaxed_in": "r²SCAN+U (U = 2.4 eV on Ni)", "starting_structure": "a measured one from the Crystallography Open Database"}, "ground_state": {"method": "r²SCAN+U", "program": "dft", "energy_above_hull_meV_per_atom": 0, "band_gap_eV": 2.29, "band_gap_with_spin_orbit_eV": 2.29, "magnetic_order": "antiferromagnetic"}, "notes_on_the_results": {"notes": ["The gap with spin–orbit coupling is HSE06's, less the 0.01 eV that the coupling takes from the gap in r²SCAN+U on this structure."]}, "run_times": {"this_property": ["HSE06 single point (16 atoms, 32 k-points, spin-polarised): 30 s on 16 vCPUs (AMD EPYC)."]}}